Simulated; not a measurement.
{"formula": "ZrTi2Pt4Sb4", "space_group": "I-42m", "property": "orbital make-up of the electronic states", "method": {"name": "r²SCAN, with Löwdin's projections of the states", "program": "our DFT code", "known_error": "In our tests on 61 crystals, our DFT code and VASP agreed within 0.05 eV on a centre and 1 point on a share nine times in ten, but another choice of orbitals often changes a share by 10 to 60% of itself, and typically moves a centre by 0.1 eV, or by 0.3 for an early metal's d and 0.7 for a metal's p."}, "notes": ["Our DFT code projects the states on free atoms' orbitals, made orthogonal by Löwdin's method, and our own script averages over energy, so counts and shares are approximate.", "A shell's centre is the mean energy of the middle 80% of its filled states, over all its element's atoms, and its marks are the means around their 10% and 90% points. Its count includes its share of the bonds, so a formally empty shell has one too.", "Energies are from the valence-band top, and states are counted down to −12 eV, or −17 for Zr 4d, Ti 3d, Sb 5s and Sb 5p. A shell may have gaps between its marks, so its centre is a mean and needn't be a level. Weight in a distant band can pull a mark far out, and the centre too.", "The shares of the highest filled and the lowest empty state are means over any states that are degenerate with them. Those within 0.3 eV can differ, since a flatter band nearby can outweigh that state.", "The rest of the states lies in shells that aren't named, such as most elements' outer s, or in no orbital, as between the atoms. Most metals' empty p shells aren't projected on, so their neighbours' counts and shares take in part of that weight.", "These states are calculated without spin–orbit coupling, which would split Pt 5d and Sb 5p.", "The remaining notes are on the crystal's structure and ground state.", "With spin–orbit coupling a gap in r²SCAN is usually too narrow, so it needn't be nearer the real one than the gap without."], "caution": "The crystal's structure or ground state is in some doubt; see the notes after the results.", "values": {"filled_shells": {"Zr 4d": {"electrons_per_atom": 3.0, "centre_eV": -2.45, "lower_mark_eV": -6.2, "upper_mark_eV": -0.3}, "Ti 3d": {"electrons_per_atom": 2.8, "centre_eV": -1.88, "lower_mark_eV": -5.1, "upper_mark_eV": -0.2}, "Pt 5d": {"electrons_per_atom": 8.9, "centre_eV": -3.83, "lower_mark_eV": -5.2, "upper_mark_eV": -2.1}, "Sb 5s": {"electrons_per_atom": 1.6, "centre_eV": -9.63, "lower_mark_eV": -10.8, "upper_mark_eV": -4.0}, "Sb 5p": {"electrons_per_atom": 3.6, "centre_eV": -3.17, "lower_mark_eV": -5.8, "upper_mark_eV": -0.5}}, "shares_within_0.3_eV_of_the_valence_band_top_percent": {"Ti 3d": 36, "Sb 5p": 28, "Zr 4d": 16, "Pt 5d": 12, "Sb 5s": 1, "the rest": 7}, "shares_within_0.3_eV_of_the_conduction_band_bottom_percent": {"Ti 3d": 77, "Pt 5d": 7, "Zr 4d": 6, "Sb 5p": 5, "Sb 5s": 2, "the rest": 3}, "shares_of_the_highest_filled_state_percent": {"Ti 3d": 65, "Sb 5p": 12, "Zr 4d": 10, "Pt 5d": 7, "the rest": 6}, "shares_of_the_lowest_empty_state_percent": {"Ti 3d": 86, "Zr 4d": 10, "Pt 5d": 2, "Sb 5s": 1, "the rest": 2}}, "structure": {"cell": {"a": 6.278, "c": 12.281}, "sites": [["Zr", "2a", 0, 0, 0], ["Ti", "4d", 0, 0.5, 0.25], ["Pt", "8i", 0.2372, 0.2372, 0.1345], ["Sb", "4c", 0, 0.5, 0], ["Sb", "4e", 0, 0, 0.266]], "relaxed_in": "r²SCAN", "starting_structure": "a calculated one from the Open Quantum Materials Database"}, "ground_state": {"method": "r²SCAN", "program": "our DFT code", "energy_above_hull_meV_per_atom": 11, "magnetic_order": "none"}, "notes_on_the_results": {"notes": ["The remaining notes are on the crystal's structure and ground state.", "Without spin–orbit coupling, a narrow gap in r²SCAN of a compound of Sb, Te, Hg or Tl can be too wide as well as too narrow."]}, "run_times": {"this_property": ["Our DFT code, r²SCAN single point with density of states (11 atoms, 5×5×5 k-mesh, 10×10×10 k-mesh for the density of states): 33 s on 16 vCPUs (AMD EPYC)."]}}